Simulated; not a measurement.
{"formula": "La2NbIr3Ge4", "space_group": "P-4m2", "property": "optical response and colour of a metal", "method": {"name": "r²SCAN", "program": "dft", "known_error": "In our tests on 21 metals, its reflectance near 633 nm missed the measured one by 4 percentage points in the median, but by 19 to 28 in copper, TiN and AuAl₂, and in an earlier test by 38 in VN."}, "notes": ["The spectrum is that of independent particles, without local fields or spin–orbit coupling. The free electrons' damping isn't calculated, but taken as 0.1 eV. The transitions between bands are smeared by 0.1 eV, and their lifetimes, which would smooth peaks and dips, are left out.", "A reflectance is a flat surface's at normal incidence, and the colour is that of its mirror reflection in daylight. They and ε are means over polarisations. The film is free-standing and has that mean ε, and the sunlight is AM1.5G. The sphere is far smaller than the wavelength, and a value for a range is a mean over photon energy.", "r²SCAN misplaces the f levels of La, so the transitions from or to them are unreliable.", "The lowest plasmon is taken as the first energy at which ε₁ rises through zero with an ε₂ under 2, or under 5 if that zero is sharp. The strongest peak of energy loss can lie far higher. Over 8 eV ε₁ often grazes zero, so the plasmon can be many eV wide, and another zero could have counted. Its energy hasn't been tested against measurement."], "values": {"unscreened_plasma_energy_of_free_electrons_eV": 3.43, "least_unscreened_plasma_energy_over_polarisations_eV": 2.3, "polarisation_of_plasmon_and_onset": "across c", "lowest_plasmon_eV": 16.13, "interband_onset_eV": null, "reflectance_percent": {"450 nm": 47, "550 nm": 47, "633 nm": 49, "650 nm": 50}, "permittivity_at_633_nm": {"ε1": 0.8, "ε2": 16}, "interband_ε2": {"0.5 eV": 54, "0.75 eV": 36, "1 eV": 25, "1.25 eV": 24, "1.5 eV": 24, "2 eV": 15, "3 eV": 12, "5 eV": 9.2}, "colour_CIELAB": {"L*": 74, "a*": 0, "b*": 1, "C*": 1}, "sunlight_absorbed_by_an_opaque_piece_percent": 46, "daylight_through_a_10_nm_film_percent": 28, "width_of_hyperbolic_range_eV": 0.0, "absorption_of_a_small_sphere_in_water_um2_per_um3": {"400 to 700 nm": 16, "700 to 1350 nm": 5.8}, "mean_interband_ε2_from_800_to_2500_nm": 31}, "structure": {"cell": {"a": 4.251, "c": 10.71}, "sites": [["La", "2g", 0, 0.5, 0.2611], ["Nb", "1a", 0, 0, 0], ["Ir", "1b", 0.5, 0.5, 0], ["Ir", "2g", 0, 0.5, 0.6212], ["Ge", "1c", 0.5, 0.5, 0.5], ["Ge", "1d", 0, 0, 0.5], ["Ge", "2g", 0, 0.5, 0.8552]], "relaxed_in": "r²SCAN", "starting_structure": "a calculated one from the Alexandria database"}, "ground_state": {"method": "r²SCAN", "program": "dft", "energy_above_hull_meV_per_atom": 93, "magnetic_order": "none"}, "notes_on_the_results": {"notes": ["The free electrons' plasma energy is 3.43 eV (3.9 across c and 2.3 along c). The plasmon is given for light polarised across c, where the crystal conducts best. That polarisation's ε₁ first rises through zero at 1.40 eV, but with an ε₂ of 21 that is too damped to count as a plasmon. The lowest zero that is sharp, or has little loss, is the plasmon at 16.13 eV.", "For light polarised across c, the ε₂ of the transitions between bands is already over 1 at 0.3 eV, the lowest energy that is looked at, so no onset is given. A clear window, in which it stays under 1 just above the plasmon, is looked for only where the plasmon lies under 5 eV.", "At 633 nm, by axis, ε is 2.1 + 14i across c and −1.8 + 19i along c. Depending on the polarisation, it reflects 46% across c and 55% along c, a contrast of 9 points.", "The absorption of a small sphere of it in water has no strong, clear peak between 0.5 and 5 eV, but rises to 48 μm² per μm³ by 5 eV. The sphere's plasmon needs ε₁ near −3.5 and a small ε₂.", "From 6.35 eV to 7.09 eV, ε₁ is negative for one polarisation and positive for another, and that is the widest of several such stretches. But to count as hyperbolic it has to be larger in size than ε₂ in both, and no such range is 0.05 eV wide. Within that stretch it comes nearest at 6.60 eV, where ε is 0.55 + 7.2i across c and −3.1 + 7.3i along c."]}, "run_times": {"this_property": ["r²SCAN single point with independent-particle optics (10 atoms, 294 k-points, 147-point k-mesh for the optics, 174 bands, k·p interpolation between the k-points): 1.8 min on 4 vCPUs (AMD EPYC)."]}}